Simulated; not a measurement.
{"formula": "Ba3CeTiS6", "space_group": "R-3c", "property": "refractive index and optical absorption", "method": {"name": "r²SCAN+rVV10 by independent particles, moved to HSE06's gap, without excitons, local fields, phonons or spin–orbit coupling", "program": "dft", "known_error": "We have no test on magnets, and in our tests on 54 other crystals with direct gaps over 1.2 eV, it missed the refractive index measured below the gap by 3% on average."}, "notes": ["Spin–orbit coupling, which is left out, splits a partly filled f shell, and may change the gap and this spectrum markedly.", "HSE06 can hold up moments and open a false gap in a compound that is really a metal, as many with one d electron or a mixed valence are.", "The onsets share the error of HSE06's gap. In our tests on 44 magnetic insulators of 3d metals, HSE06 missed the measured gap, mostly an edge of absorption, by 0.7 eV on average, and was usually too wide.", "The remaining notes are on the crystal's structure and ground state.", "r²SCAN leaves the 4f electron of trivalent Ce at the Fermi level, which can make an insulator a metal. A partly filled 4f shell has several states in r²SCAN, and a calculation can end in one that is up to 0.1 eV per atom above the lowest.", "Beside the open 4f shell of trivalent Ce, Eu or Yb, the gap in r²SCAN+rVV10 usually opens at the 4f levels, and was 4 to 8 times too narrow in our tests on five oxides.", "r²SCAN+rVV10 can choose the wrong magnetic order, or give one to a crystal that really has none."], "caution": "Some of these results are doubtful; see the notes after them.", "values": {"refractive_index_at_long_wavelengths": 2.32, "electronic_permittivity": 5.37, "refractive_index_at_589_nm": 2.79, "refractive_index_at_589_nm_by_polarisation": {"across c": 2.69, "along c": 2.96}, "birefringence_at_long_wavelengths": 0.195, "birefringence_at_589_nm": 0.269, "abbe_number": null, "onset_of_direct_absorption_at_1_per_μm_eV": 2.09, "onset_above_band_gap_eV": 0.1, "onset_of_direct_absorption_at_10_per_μm_eV": 2.13, "direct_absorption_at_589_nm_per_μm": 5.7, "efficiency_of_an_ideal_solar_cell_0.5_μm_thick_by_direct_absorption_percent": 16.2}, "structure": {"cell": {"a": 12.064, "c": 13.791}, "sites": [["Ba", "18e", 0.3735, 0, 0.25], ["Ce", "6a", 0, 0, 0.25], ["Ti", "6b", 0, 0, 0], ["S", "36f", 0.0249, 0.1805, 0.3919]], "relaxed_in": "r²SCAN+rVV10", "starting_structure": "a guess, made by putting other elements into another crystal's structure, and relaxing or resizing it with learned potentials"}, "ground_state": {"method": "r²SCAN+rVV10", "program": "dft", "energy_above_hull_meV_per_atom": 0, "magnetic_order": "ferrimagnetic", "kind_of_order_is_decided_in_this_method": false}, "notes_on_the_results": {"notes": ["Every transition is moved up by 1.90 eV, which makes the least direct gap 2.09 eV, as in HSE06. The band gap in HSE06 is 1.99 eV, and without phonons nothing is absorbed between the two.", "The transition across r²SCAN+rVV10's least direct gap, at Γ, is forbidden or nearly so: its Kane energy 2|p|²/m is under 0.01 eV. The first transition at that point whose mean Kane energy is 1 eV or more lies 2.51 eV higher. But absorption is strong just above that gap, so the transition across the least direct gap doesn't describe the edge.", "Up to 9 eV, the mean ε₂, smoothed by 0.1 eV, has 5 peaks, of which the lowest in energy and the most prominent are 1.2 at 2.7 eV, 1.8 at 3.3 eV, 7.0 at 6.4 eV and 8.3 at 8.3 eV.", "Light of 589 nm lies above the direct gap, so the index there is the real part of a complex one, which we haven't tested and which can change fast with the wavelength. The mean index rises by 0.1516 from 656 to 486 nm, for an Abbe number of 11.7, which doesn't count, since the crystal absorbs at or near those wavelengths.", "Sunlight (AM1.5G) offers 14.8 mA/cm² above the band gap of 1.99 eV, of which a film 500 nm thick on a mirror, with no reflection at its front, absorbs 10.5 by direct transitions. With only the radiative loss of a perfect absorber with that gap, a film's efficiency would be 16.2%. That is as uncertain as the absorption near the edge.", "The shift exceeds the gap that it corrects, so the strength of the absorption near the edge is uncertain. Where that absorption is strong, the index is uncertain too, even at long wavelengths. In a magnet one shift for all transitions is crude, and those within an ion's own shell, which colour many such crystals, are missing. Its magnetic order, with its orbitals, has less symmetry than the given structure, and so adds to any difference between polarisations. Domains, or warmth, would average that part out. r²SCAN+rVV10 misplaces the f levels of Ce, so the transitions from or to them are unreliable.", "The remaining notes are on the crystal's structure and ground state.", "The magnetic order is undecided, since the lowest states are too close to rank with confidence."]}, "run_times": {"this_property": ["HSE06 single point with band energies, with its SCF unconverged (22 atoms, 3×3×3 k-mesh, bands at 4 k-points, spin-polarised): 1.9 min on 16 vCPUs (Intel Xeon).", "HSE06 single point with band energies (22 atoms, 3×3×3 k-mesh, bands at 4 k-points, spin-polarised): 36 min on 16 vCPUs (Intel Xeon).", "r²SCAN+rVV10 single point with independent-particle optics, 2 runs (22 atoms, 81 k-points, spin-polarised): 2.7 min (1 k-point for the optics, 92 empty bands) and 32 min (168 empty bands, k·p interpolation between the k-points) on 16 vCPUs (Intel Xeon).", "Together these used 19 vCPU-hours."]}}